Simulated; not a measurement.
{"formula": "BaGa2Al2", "space_group": "I4/mmm", "property": "plasma frequency and Fermi velocity", "method": {"name": "r²SCAN", "program": "The DFT code and BoltzTraP2 26.3.1", "known_error": "In our tests on 28 metals, its plasma frequencies missed the measured ones by 13% in the median and were mostly too high, most of all in the magnets Fe and FeSn, at 1.7 and 2.6 times the measured."}, "notes": ["The sums over the Fermi surface are at 300 K, without spin–orbit coupling. The plasma frequency is Drude's, unscreened. All electrons are taken to have one mean free path λ, which isn't calculated. Correlations that make electrons heavier are left out."], "caution": "Some of these results are doubtful; see the notes after them.", "values": {"plasma_frequency_eV": 3.71, "rms_fermi_velocity_1e5_m_per_s": 6.89, "resistivity_times_mean_free_path_1e-16_ohm_m2": 26.4, "lowest_plasma_frequency_eV": 2.41, "highest_plasma_frequency_eV": 4.21, "resistivity_times_mean_free_path_along_best_axis_1e-16_ohm_m2": 21.2, "resistivity_times_mean_free_path_along_worst_axis_1e-16_ohm_m2": 52.4}, "structure": {"cell": {"a": 4.498, "c": 11.092}, "sites": [["Ba", "2a", 0, 0, 0], ["Ga", "4e", 0, 0, 0.3806], ["Al", "4d", 0, 0.5, 0.25]], "relaxed_in": "r²SCAN", "starting_structure": "a calculated one from the Materials Project"}, "ground_state": {"method": "r²SCAN", "program": "dft", "energy_above_hull_meV_per_atom": 0, "magnetic_order": "none"}, "notes_on_the_results": {"notes": ["The plasma frequency is 4.21 eV in the ab plane and 2.41 along c, with a root mean square of 3.71. On their own k-mesh, these sums have 0.25 states per eV and atom at the Fermi level.", "The resistivity times λ is 21.2 × 10⁻¹⁶ Ω m² in the ab plane and 52.4 along c, with a harmonic mean of 26.4.", "A check of the slopes at some points suggests that the interpolation makes the plasma frequency about 4% too low."]}, "run_times": {"this_property": ["r²SCAN single point with band energies, 7 runs (5 atoms, 400 k-points): from 13 s to 21 s (both of those: bands at 320 k-points) on 4 vCPUs (AMD EPYC), summing to 1.8 min.", "r²SCAN single point with band energies, 6 runs (5 atoms, 400 k-points): from 11 s (bands at 444 k-points) to 25 s (bands at 2,969 k-points) on 16 vCPUs (AMD EPYC), summing to 1.9 min.", "BoltzTraP2, band interpolation and Boltzmann transport, 5 runs (5 atoms): from 5 s (4 bands, 89 irreducible k-points) to 65 s (5 bands, 3,159 irreducible k-points) on 4 vCPUs (AMD EPYC), summing to 96 s.", "BoltzTraP2, band interpolation and Boltzmann transport (5 atoms, 5 bands, 8,905 irreducible k-points): 6.1 min on 32 vCPUs (AMD EPYC).", "Together these used 4.0 vCPU-hours."]}}